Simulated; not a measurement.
{"formula": "TlBr4", "space_group": "C2/m", "property": "electric field gradients and quadrupole couplings", "method": {"name": "r²SCAN+rVV10", "program": "dft", "known_error": "In our tests on 74 crystals, 83 quadrupole couplings of various elements lay typically 10% from the measured ones, and within 25% four times in five, though small ones can be far off."}, "notes": ["The gradients are for atoms at rest. Vzz is the tensor's principal value of largest size. A coupling is the size of eQVzz/h, for the isotope's tabulated quadrupole moment Q (Stone, IAEA, INDC(NDS)-0833, 2021). A site's number counts its element's sites in the structure's order.", "Spin–orbit coupling is left out, which can move the gradients at and beside Tl. In our tests it moved some heavy elements' by next to nothing, and Bi's in Bi₂Se₃ by over half.", "We haven't compared a gradient at Tl with measurement, so the known error doesn't cover it.", "The remaining notes are on the crystal's structure and ground state.", "The gap of a halide in r²SCAN+rVV10 is typically 25 to 35% too narrow, by our tests."], "caution": "The crystal's structure or ground state is in some doubt; see the notes after the results.", "values": {"sites": {"Tl": {"Vzz_1e21_V_per_m2": -1.0, "asymmetry": 0.39}, "Br1": {"Vzz_1e21_V_per_m2": -31.8, "asymmetry": 0.2, "Vzz_axis": "at 89° to its shortest bond (to Tl)", "isotope": "79Br", "quadrupole_coupling_size_MHz": 237, "highest_NQR_line_MHz": 120}, "Br2": {"Vzz_1e21_V_per_m2": 109, "asymmetry": 0.01, "Vzz_axis": "towards a neighbouring Br", "isotope": "79Br", "quadrupole_coupling_size_MHz": 817, "highest_NQR_line_MHz": 409}, "Br3": {"Vzz_1e21_V_per_m2": -32.2, "asymmetry": 0.29, "Vzz_axis": "at 89° to its shortest bond (to Tl)", "isotope": "79Br", "quadrupole_coupling_size_MHz": 241, "highest_NQR_line_MHz": 122}}}, "structure": {"cell": {"a": 6.914, "b": 11.871, "c": 9.359, "beta": 79.53}, "sites": [["Tl", "4g", 0, 0.1687, 0], ["Br", "4i", 0.1146, 0, 0.1721], ["Br", "4i", 0.3431, 0, 0.4761], ["Br", "8j", 0.1327, 0.3272, 0.1753]], "relaxed_in": "r²SCAN+rVV10", "starting_structure": "a calculated one from the Alexandria database"}, "ground_state": {"method": "r²SCAN+rVV10", "program": "dft", "energy_above_hull_meV_per_atom": 53, "magnetic_order": "none"}, "notes_on_the_results": {"notes": ["By Löwdin's projections, Br1's p orbital along the axis of Vzz holds 1.94 electrons, and the two across it 1.66 each on average; Br2's p orbital along the axis of Vzz holds 1.05 electrons, and the two across it 1.98 each on average; Br3's p orbital along the axis of Vzz holds 1.94 electrons, and the two across it 1.65 each on average. These counts move charge from anions to cations, so they compare only between sites with like neighbours, and to about 0.03 electron. In our tests such counts followed large changes of a gradient, but not always those of about 10%.", "The remaining notes are on the crystal's structure and ground state.", "The crystal's relaxation moved far from the starting structure."]}, "run_times": {"this_property": ["r²SCAN+rVV10 single point with electric field gradients (10 atoms, 96 k-points): 13 s on 4 vCPUs (AMD EPYC).", "r²SCAN+rVV10 single point (10 atoms, 96 k-points): 22 s on 4 vCPUs (AMD EPYC).", "Together these used 2.3 vCPU-minutes."]}}